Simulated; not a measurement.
{"material": "amorphous SiO₂/largely crystalline HfO₂ with an oxide layer of 75% V and 25% La", "family": "dipole layers between amorphous silica and largely crystalline hafnia", "design": {"dopant": "La", "codopant": "V", "share": 75}, "added_cations_1e14_per_cm2": {"La": 1.81, "V": 5.44}, "method": "Learned potentials made this structure. NEP89 quenched the two films, and PET-MAD relaxed them, and then, with every mass set to 25 u, melted the middle of the stack at 5000 K, held it at 3200 K for 4.5 ps, cooled it to 1400 K in 9 ps and then to 100 K, and relaxed it. r²SCAN at 500 eV (PAW, Γ point, dipole correction) then relaxed it for up to 12 steps, towards 0.12 eV/Å. Atoms tagged 0 stayed where the potentials put them, and those tagged 2 moved as one body. The undoped stacks' and crystalline oxides' values were calculated beforehand in the DFT code, with the same PAW files. A threshold shift is the vacuum step of a blank, which is the same stack with a layer of HfO₂, less this stack's.", "check_against_measurements": "This method missed its check: for six elements, differences between mean shifts were 0.32 V off, where 0.25 was allowed and predicting no change gives 0.44. That supports a large change's direction, and not its size. The other quantities are unchecked. No measured shift was compared for V.", "limits": "There is no silicon channel, gate metal or fixed charge, and the layer was put at the interface by hand. The potentials have no explicit long-range electrostatics. PET-MAD's energies favour large dipoles more than r²SCAN's do, so it probably exaggerates differences between layers. The slab's free faces can set its gap. The melt's height is fixed by an assumed volume for each oxide, which the added thickness mostly repeats.", "note": "This is one small glass. Its step scatters from glass to glass by 0.6 to 1.2 V, depending on the layer, so only the mean of many is a prediction. A state's shares are as the DFT code divides it among the atoms, and another division would give other shares.", "zero_of_the_shifts": "The blank only adds HfO₂ to HfO₂, which should shift nothing, yet its vacuum step lies 0.26 ± 0.05 V from that of the stack with no layer, for an unknown cause. So the zero of these shifts is unsure by about that much, and those from the blank were mostly more negative than the measured ones.", "threshold_shift_of_all_cells_V": {"mean": -0.343, "standard_error": 0.073, "cells": 127, "mean_from_the_stack_with_no_layer": -0.077}, "r2SCAN": {"vacuum_step_hafnia_less_silica_eV": 0.483, "slab_gap_eV": 1.43, "highest_filled_state_shares": {"O": 0.95, "Si": 0.0, "Hf": 0.05, "V": 0.0, "La": 0.0}, "lowest_empty_state_shares": {"O": 0.27, "Si": 0.02, "Hf": 0.0, "V": 0.71, "La": 0.0}, "threshold_shift_V": -2.305, "largest_force_left_eV_per_angstrom": 0.105, "dopants": {"La": {"effective_coordination_number": 5.36, "oxygen_bond_angstrom": 2.424, "share_of_its_oxygens_on_Si": 0.23, "share_of_its_oxygens_on_Hf": 0.46}, "V": {"effective_coordination_number": 3.75, "oxygen_bond_angstrom": 1.701, "share_of_its_oxygens_on_Si": 0.2, "share_of_its_oxygens_on_Hf": 0.45}}, "Si_O_Si_bridges": 45, "oxygens_on_one_Si": 6, "O_O_bonds": 0}, "structure_from_the_learned_potentials": {"cell_angstrom": [10.5, 10.5, 30.0], "elements": "O O Si O O O O O O Si Si Si Si O O Si O Si O O O Si Si O O Si O O Si O O O O Si O Si Si O O Si O O O O O O O O Si O O O Si O O O O Si Si Si Si O Si Si O O O O O Si O O Hf O O Hf O Hf Hf O O O Hf Hf O O Hf O Hf O Hf O O O Hf O Hf O O O O O Hf O O O O O O O O O O O O O O O O Hf O O Hf Hf O O O Hf O O Hf Hf O O O Hf O O Hf Hf O Hf Hf Hf O O V O La O O O O O O V O O O O O O V O O V O V V La", "tags": "11001001010010001110111011101010100111100110100101100101011000010011101021212121212121112222221211111221222211121111211111121122221122221221212211111111111111111111111111", "positions_angstrom": [[0.474, 3.601, 12.498], [4.375, 8.454, 9.967], [0.344, 5.976, 6.286], [9.718, 9.804, 5.475], [3.128, 2.982, 12.488], [4.152, 6.838, 7.973], [7.251, 0.693, 5.359], [8.968, 4.735, 11.472], [0.529, 8.757, 7.593], [6.749, 10.153, 11.45], [0.458, 9.596, 8.965], [3.5, 6.407, 6.546], [5.764, 5.718, 12.011], [6.832, 5.11, 6.836], [0.654, 3.058, 8.018], [5.507, 4.121, 6.704], [6.822, 10.319, 9.851], [9.396, 8.833, 11.238], [7.93, 5.664, 9.209], [6.113, 8.684, 7.979], [1.821, 2.005, 10.341], [4.83, 3.751, 9.763], [8.296, 6.012, 10.722], [4.323, 5.068, 6.089], [0.222, 8.979, 12.192], [1.614, 8.343, 11.485], [6.051, 5.181, 13.487], [5.189, 3.599, 8.212], [0.579, 2.084, 9.313], [5.562, 2.706, 5.832], [7.051, 6.582, 11.543], [8.28, 10.356, 7.562], [6.597, 1.097, 12.124], [6.818, 10.139, 8.245], [4.544, 0.043, 5.443], [3.093, 2.799, 10.875], [6.12, 4.208, 14.804], [5.593, 9.225, 12.069], [9.56, 9.478, 9.782], [5.759, 1.071, 5.996], [3.595, 9.379, 7.593], [4.53, 6.754, 11.997], [4.548, 2.235, 10.384], [9.48, 6.137, 7.216], [3.269, 4.225, 10.066], [8.721, 3.647, 7.566], [3.735, 7.748, 5.584], [1.555, 8.927, 9.957], [0.486, 8.895, 5.959], [9.833, 2.484, 10.303], [9.357, 7.209, 10.997], [1.92, 6.02, 6.764], [4.563, 8.34, 8.397], [8.698, 2.414, 12.753], [1.916, 9.595, 5.514], [5.741, 4.582, 10.818], [0.292, 7.362, 5.39], [4.382, 8.313, 11.566], [7.361, 1.729, 13.386], [8.717, 0.44, 6.091], [3.476, 9.358, 5.965], [0.119, 4.393, 5.807], [10.071, 3.192, 6.802], [9.578, 3.243, 11.716], [9.642, 1.796, 6.089], [0.574, 0.648, 8.589], [1.5, 6.783, 11.78], [2.987, 8.912, 12.137], [4.767, 4.25, 15.602], [8.234, 5.179, 7.703], [8.135, 9.462, 11.963], [5.866, 0.78, 7.592], [6.577, 5.924, 23.114], [7.353, 4.505, 15.877], [4.829, 7.038, 22.823], [6.385, 6.935, 19.218], [6.576, 4.551, 24.587], [4.779, 4.341, 20.482], [1.33, 3.261, 24.215], [6.695, 7.272, 17.115], [3.079, 4.552, 24.585], [8.448, 0.884, 19.033], [8.329, 8.511, 24.21], [3.054, 1.693, 19.279], [1.331, 9.766, 22.628], [1.453, 5.698, 18.858], [8.291, 4.408, 20.398], [10.085, 3.237, 20.251], [3.077, 5.924, 23.112], [3.078, 9.801, 24.586], [10.078, 0.678, 23.11], [10.078, 4.554, 24.587], [3.079, 2.111, 24.641], [6.579, 7.361, 24.639], [1.244, 9.76, 20.453], [1.33, 4.515, 22.631], [10.26, 6.916, 19.201], [10.137, 5.679, 20.916], [8.038, 3.33, 18.693], [0.629, 0.958, 16.783], [6.506, 5.719, 20.92], [8.327, 4.516, 22.632], [8.329, 3.26, 24.214], [6.844, 8.823, 19.692], [10.079, 2.113, 24.639], [3.078, 7.36, 24.637], [4.829, 1.789, 22.824], [10.079, 7.364, 24.638], [8.422, 9.4, 16.624], [1.722, 1.638, 14.42], [2.528, 9.656, 15.939], [8.327, 9.765, 22.626], [3.121, 1.72, 16.973], [10.1, 0.365, 21.118], [2.026, 4.346, 14.652], [6.544, 0.542, 20.946], [8.328, 7.04, 22.823], [3.071, 5.684, 20.96], [4.708, 3.099, 18.792], [6.531, 1.898, 19.133], [3.067, 0.406, 21.02], [6.525, 3.222, 20.695], [10.074, 2.185, 18.481], [6.578, 0.675, 23.114], [1.148, 0.812, 19.158], [3.075, 3.12, 20.771], [10.078, 9.804, 24.58], [1.33, 8.511, 24.211], [4.828, 9.762, 22.63], [1.33, 1.792, 22.824], [8.36, 9.996, 20.462], [1.375, 4.318, 20.423], [4.829, 4.513, 22.629], [6.579, 2.111, 24.64], [6.579, 9.802, 24.586], [4.829, 8.508, 24.213], [10.132, 3.901, 17.202], [8.328, 1.792, 22.823], [3.078, 0.675, 23.115], [3.019, 7.159, 19.383], [1.328, 7.041, 22.822], [4.836, 9.726, 20.428], [10.078, 5.926, 23.115], [4.829, 3.26, 24.212], [9.704, 8.752, 19.697], [6.512, 1.116, 17.027], [1.788, 3.139, 13.604], [1.686, 3.177, 18.659], [3.244, 4.457, 17.141], [0.757, 8.108, 17.613], [8.166, 7.433, 14.673], [9.708, 4.676, 14.734], [1.309, 7.272, 15.09], [7.714, 0.577, 14.464], [4.688, 5.687, 18.843], [9.067, 4.77, 16.25], [3.136, 7.061, 17.187], [4.758, 7.729, 20.262], [4.85, 0.629, 19.02], [8.309, 6.124, 19.213], [1.321, 7.736, 20.348], [8.96, 1.766, 16.552], [2.052, 0.84, 16.041], [6.422, 2.769, 14.133], [3.029, 9.201, 19.289], [1.931, 8.039, 16.447], [9.332, 6.47, 16.866], [8.113, 7.71, 16.286], [7.866, 0.598, 16.236], [0.011, 6.41, 13.409]]}, "structure_after_r2SCAN": {"cell_angstrom": [10.5, 10.5, 30.0], "elements": "O O Si O O O O O O Si Si Si Si O O Si O Si O O O Si Si O O Si O O Si O O O O Si O Si Si O O Si O O O O O O O O Si O O O Si O O O O Si Si Si Si O Si Si O O O O O Si O O Hf O O Hf O Hf Hf O O O Hf Hf O O Hf O Hf O Hf O O O Hf O Hf O O O O O Hf O O O O O O O O O O O O O O O O Hf O O Hf Hf O O O Hf O O Hf Hf O O O Hf O O Hf Hf O Hf Hf Hf O O V O La O O O O O O V O O O O O O V O O V O V V La", "tags": "11001001010010001110111011101010100111100110100101100101011000010011101021212121212121112222221211111221222211121111211111121122221122221221212211111111111111111111111111", "positions_angstrom": [[0.463, 3.653, 12.437], [4.376, 8.451, 9.964], [0.344, 5.976, 6.286], [9.718, 9.804, 5.475], [3.113, 3.054, 12.464], [4.152, 6.838, 7.973], [7.251, 0.693, 5.359], [8.881, 4.713, 11.46], [0.529, 8.757, 7.593], [6.746, 10.157, 11.444], [0.458, 9.596, 8.965], [3.5, 6.407, 6.546], [5.743, 5.748, 12.002], [6.832, 5.11, 6.836], [0.654, 3.058, 8.018], [5.507, 4.121, 6.704], [6.82, 10.312, 9.841], [9.387, 8.824, 11.228], [7.928, 5.679, 9.194], [6.113, 8.684, 7.979], [1.809, 2.006, 10.344], [4.804, 3.772, 9.754], [8.268, 6.019, 10.718], [4.323, 5.068, 6.089], [0.212, 9.002, 12.166], [1.6, 8.35, 11.484], [6.076, 5.2, 13.456], [5.189, 3.599, 8.212], [0.571, 2.085, 9.315], [5.562, 2.706, 5.832], [7.011, 6.619, 11.493], [8.28, 10.356, 7.562], [6.614, 1.121, 12.068], [6.818, 10.139, 8.245], [4.544, 0.043, 5.443], [3.074, 2.821, 10.862], [6.089, 4.198, 14.759], [5.572, 9.257, 12.065], [9.555, 9.455, 9.763], [5.759, 1.071, 5.996], [3.595, 9.379, 7.593], [4.509, 6.782, 12.013], [4.533, 2.26, 10.38], [9.48, 6.137, 7.216], [3.235, 4.229, 10.018], [8.721, 3.647, 7.566], [3.735, 7.748, 5.584], [1.557, 8.933, 9.95], [0.486, 8.895, 5.959], [9.817, 2.496, 10.283], [9.342, 7.199, 10.997], [1.92, 6.02, 6.764], [4.563, 8.34, 8.397], [8.729, 2.378, 12.747], [1.916, 9.595, 5.514], [5.699, 4.624, 10.795], [0.292, 7.362, 5.39], [4.367, 8.334, 11.569], [7.367, 1.717, 13.36], [8.717, 0.44, 6.091], [3.476, 9.358, 5.965], [0.119, 4.393, 5.807], [10.071, 3.192, 6.802], [9.556, 3.25, 11.705], [9.642, 1.796, 6.089], [0.574, 0.648, 8.589], [1.47, 6.796, 11.772], [2.971, 8.936, 12.121], [4.696, 4.208, 15.486], [8.234, 5.179, 7.703], [8.124, 9.454, 11.942], [5.866, 0.78, 7.592], [6.486, 5.812, 23.015], [7.297, 4.503, 15.843], [4.737, 6.926, 22.724], [6.317, 6.839, 19.113], [6.485, 4.439, 24.487], [4.698, 4.245, 20.401], [1.239, 3.148, 24.115], [6.66, 7.229, 16.994], [2.988, 4.44, 24.486], [8.37, 0.764, 18.913], [8.237, 8.399, 24.111], [2.975, 1.594, 19.196], [1.24, 9.654, 22.528], [1.387, 5.61, 18.754], [8.204, 4.313, 20.306], [10.004, 3.137, 20.174], [2.986, 5.812, 23.012], [2.986, 9.689, 24.487], [9.987, 0.566, 23.011], [9.987, 4.442, 24.488], [2.987, 1.998, 24.542], [6.487, 7.248, 24.54], [1.161, 9.658, 20.364], [1.238, 4.403, 22.531], [10.188, 6.815, 19.106], [10.054, 5.583, 20.805], [7.953, 3.22, 18.619], [0.573, 0.937, 16.673], [6.427, 5.628, 20.81], [8.235, 4.404, 22.532], [8.237, 3.148, 24.114], [6.764, 8.717, 19.596], [9.987, 2.0, 24.539], [2.986, 7.248, 24.537], [4.737, 1.677, 22.724], [9.987, 7.251, 24.539], [8.407, 9.344, 16.533], [1.668, 1.635, 14.31], [2.508, 9.644, 15.897], [8.235, 9.653, 22.527], [3.057, 1.702, 16.875], [10.015, 0.269, 21.003], [1.97, 4.351, 14.633], [6.466, 0.441, 20.835], [8.236, 6.928, 22.723], [2.989, 5.585, 20.859], [4.625, 3.007, 18.714], [6.447, 1.796, 19.064], [2.98, 0.312, 20.915], [6.438, 3.123, 20.615], [10.004, 2.089, 18.422], [6.487, 0.563, 23.014], [1.078, 0.696, 19.043], [2.994, 3.023, 20.687], [9.986, 9.692, 24.48], [1.238, 8.399, 24.111], [4.737, 9.65, 22.53], [1.238, 1.68, 22.724], [8.284, 9.892, 20.366], [1.295, 4.224, 20.339], [4.738, 4.401, 22.529], [6.488, 1.998, 24.54], [6.488, 9.69, 24.486], [4.738, 8.396, 24.113], [10.062, 3.867, 17.2], [8.237, 1.679, 22.723], [2.987, 0.563, 23.015], [2.945, 7.067, 19.295], [1.237, 6.928, 22.722], [4.755, 9.619, 20.337], [9.986, 5.814, 23.015], [4.738, 3.147, 24.113], [9.608, 8.632, 19.598], [6.454, 1.034, 16.943], [1.755, 3.162, 13.565], [1.597, 3.08, 18.589], [3.204, 4.376, 17.099], [0.702, 8.069, 17.523], [8.168, 7.39, 14.563], [9.676, 4.615, 14.712], [1.298, 7.299, 14.997], [7.68, 0.533, 14.41], [4.623, 5.59, 18.741], [9.018, 4.723, 16.226], [3.086, 7.007, 17.106], [4.688, 7.63, 20.161], [4.764, 0.529, 18.926], [8.228, 6.007, 19.086], [1.24, 7.642, 20.25], [8.891, 1.759, 16.479], [1.999, 0.818, 15.942], [6.433, 2.776, 14.074], [2.953, 9.099, 19.202], [1.905, 8.025, 16.392], [9.304, 6.433, 16.78], [8.08, 7.665, 16.183], [7.836, 0.548, 16.188], [-0.023, 6.396, 13.43]]}, "run_times": ["melt and quench of 2 cells with the learned potential PET-MAD, 64 runs (170 atoms): 3,049 to 9,246 s each on 4 vCPUs (AMD EPYC).", "r²SCAN relaxation, 128 runs (170 atoms): 120 to 1,245 s each on 16 vCPUs (AMD EPYC, Intel Xeon).", "HSE06 single point, 4 runs (170 atoms): 857 to 1,393 s each on 16 vCPUs (AMD EPYC, Intel Xeon)."]}